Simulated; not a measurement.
{"property": "adsorption energy beyond DFT", "adsorbate": "WF6", "adsorbate_name": "tungsten hexafluoride", "adsorbate_formula": "F6W", "surface": "bare Ru(0001)", "series": ["Adsorption of compounds of W on bare Ru(0001), changing the ligands", "Adsorption of the compounds MF6 on bare Ru(0001), changing the central atom M", "Adsorption of WF6 on the close-packed faces of bare metals, changing the metal", "Adsorption of WF6 on the metals, nitrides and oxides that meet in selective deposition, changing the surface", "Adsorption of WF6 on Ru(0001), changing how the surface is ended"], "definition": "The energy of the slab with one adsorbate, less those of the relaxed clean slab and the free adsorbate, so that a negative one means binding. It has no zero-point, thermal or spin–orbit term.", "slab": "The slab was cut from the bulk crystal, with 4 atomic layers. The lowest 2 are held at the bulk's places. Its cell has 64 Ru, and one adsorbate on one side, which is 0.99 per nm².", "structures": "A value beyond DFT is from single points on r²SCAN+rVV10's lattice and structures, and not at its own minimum. The structure with the adsorbate is the lowest found in which it stays whole, from poses that learned potentials proposed. Its W is bonded to 1 Ru of the surface; 4 of its F are each bonded to 1 Ru of the surface.", "methods": {"RPA": "Exact exchange and the RPA's correlation on PBEsol's orbitals, with PAW, cutoffs of 570 eV for the orbitals and 200 eV for the response, and the DFT code's own corrections for that cutoff and for the mesh. It takes the whole slab, without spin, in a cell 24 Å high, with a shifted 2×2 mesh, and the free adsorbate in a box. The slab has Fermi–Dirac smearing of 0.1 eV.", "the functionals": "Plane-wave PAW DFT, with a dipole correction and Gaussian smearing of 0.2 eV, extrapolated to none. r²SCAN+rVV10 relaxed the slabs at a cutoff of 570 eV with a shifted 2×2 mesh, and their energies are single points with a shifted 3×3 mesh. rev-vdW-DF2 and vdW-DF2 each relaxed the lowest structure and its references again, with no search of its own (so a looser form may be lower in it) and with the slab scaled to its own lattice, at 510 eV (570 for vdW-DF2). The free adsorbate is in a box, at Γ with 0.01 eV of smearing. The DFT code's cutoffs are the middle of a smooth edge, and its single points have its search for lower electronic states. The slab's runs have no spin, and that with the adsorbate was tested for a magnetic state."}, "known_errors": {"beyond DFT": "This sort of face and adsorbate is unchecked against measurements. Against 16 measured energies of NH₃ and small organic molecules on Cu, Ag, Au and Pt, RPA erred by 0.12 eV (18%) on average, and missed our marks for changes between like cases; r²SCAN+rVV10 erred by 0.22 eV (31%) in the same cases. In tests of convergence alone, a finer mesh or a higher response cutoff moved the RPA by 0.01 eV (1%) on average.", "the functionals": "Against 16 measured energies of NH₃ and small organic molecules on Cu, Ag, Au and Pt, r²SCAN+rVV10 failed our check. It missed them by 0.22 eV on average (31% of their mean), always binding too strongly, and changes between like cases by 0.22 eV (42%). The other methods' errors in the energies were 11% in rev-vdW-DF2, 34% in vdW-DF2 and 55% in RPBE (4 cases). None of those adsorbates had F or W. Against the RPA on its own structures, on Cu, Ru, Mo and TiN, r²SCAN+rVV10 bound molecules more strongly by 0.42 eV on average (44%, in 38 cases), and atoms and radicals by 0.45 eV (12%, in 17). rev-vdW-DF2 did so by 21% and 13%. In 70 random cases, two searches that were at least as thorough as this one differed by over 0.05 eV in five (by up to 1.2 eV, or about 50%), and in a sixth only one of them found a minimum with the molecule whole. So a lower structure is missed in a few per cent or more. In 25 cases, 1.3 to 2 times the area moved the energy by 0.02 eV on average (1%), and 0.19 at most. On ten metallic faces two more held layers moved CO's and O's energies by 0.06 eV on average (2%), and by 0.13 at most."}, "adsorption_energy_eV": {"RPA": -0.63, "r²SCAN+rVV10": -1.29, "rev-vdW-DF2": -0.68, "vdW-DF2": -0.37}, "agreement": "All the methods agree on the sign.", "structure": {"about": "In Å, from the slab's nearest atom, with z along the outward normal.", "cell_ang": [[10.788, 0.0, 0.0], [-5.394, 9.343, 0.0], [0.0, 0.0, 27.0]], "adsorbate": ["W 0.83 2.28 2.33", "F 2.29 3.23 2.96", "F 0.10 0.34 2.04", "F -1.14 2.33 2.25", "F 0.86 1.45 4.01", "F 0.26 4.18 2.24", "F 2.44 0.90 2.10"], "nearest_atoms_of_the_slab": ["Ru 0.00 0.00 0.00", "Ru 2.72 0.05 0.07", "Ru -1.38 2.34 0.04", "Ru 0.02 4.70 0.06", "Ru 1.38 2.32 -0.02", "Ru 4.07 2.36 0.00", "Ru 2.73 4.69 0.01", "Ru -2.73 -0.01 0.01", "Ru 1.36 -2.35 0.02", "Ru -2.71 4.70 0.01", "Ru -1.35 -2.35 0.01", "Ru -4.05 2.35 0.01", "Ru 5.41 0.00 0.02", "Ru 1.36 7.03 0.02"]}, "run_times": ["the RPA on PBEsol's orbitals, in the DFT code (71 atoms): 197 s on one H200.", "the RPA on PBEsol's orbitals, in the DFT code (64 atoms): 193 s on one H100.", "the RPA on PBEsol's orbitals, for the free adsorbate, in the DFT code (7 atoms): 30 s on one H200."]}